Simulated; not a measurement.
{"film": "amorphous GeS₂", "gas": "HBr", "bond": "Ge–S", "reaction": "Ge–S + HBr → Ge–Br + H–S", "method": "Plane-wave PAW DFT in VASP 6.6.1, at Γ, in fixed periodic cells with one molecule and no spin. The learned potential PET-MAD, with D3(BJ), proposed paths from each bond's roomiest sides, chose the bonds that DFT repeats, and chose the optimiser's steps. r²SCAN+rVV10 converged every minimum and saddle on its own forces at 400 eV, and relaxed down both sides of each saddle. Vibrations, and the energies that an outcome or a doubt quotes, are also at those settings. The other energies are single points at those structures, at 600 eV and with harder PAW datasets for most non-metals, in r²SCAN+rVV10, r²SCAN, rev-vdW-DF2 and PBE0-D3(BJ), of which the last three may prefer other structures. The top and the products were also tried as a triplet and with opposed spins, in r²SCAN+rVV10.", "cells": "The film is modelled by 6 periodic cells, with no surface, which were chosen from 10 for a low energy and a wide gap. First a learned NEP potential quenched them from the melt at a median of about 0.5 K/ps under 0.3 GPa, and the learned PET-MAD-S 1.6 annealed those. r²SCAN, in an earlier build of our DFT code, then aged each by keeping whichever of over 100 local disturbances lowered it, and r²SCAN+rVV10 relaxed it to zero stress. This record uses 3 of them, with their atoms relaxed again in VASP.", "atoms_in_a_cell": {"Ge": 34, "S": 68}, "check_against_measurements": "These reactions missed our check against the literature, which is thin, and covers only H₂O and H₂ at Si–O, Ge–O, Si–Si and Si–N. With zero-point energies, r²SCAN+rVV10's lowest energies of reaction were 0.5 to 1.6 eV under four measured enthalpies, in silica, a sodium silicate and amorphous silicon, with one sign right. That mean error of 1.1 eV, or 530% of their size, misses both our first mark of 35% and the looser 0.3 eV that replaced it. Looking afterwards, we found each measured value between our lowest and typical ones, so these quickly made cells' most strained bonds are probably weaker than those that such measurements see. Only two of three measured orders were right, as H₂ came out harder to free from silicon than from its nitride. Two barriers met their mark of 25% on average, which says little: H₂'s release from silicon was 36% too high, and SiO₂'s typical barrier for H₂O matched a value that a model only extrapolates from the growth of cracks.", "known_errors": "In 14 such reactions of small molecules, all four functionals put the top too low against CCSD(T), by 0.16 to 0.23 eV on average (12 to 18%). So their agreement doesn't bound the error, and a rate may be 10³ to 10⁴ times too high at 25 °C, though tunnelling would raise the true one. Their energies of reaction were 0.03 to 0.05 eV off (4 to 8%). At 26 bonds in films, none of them a sulphide or selenide, our second DFT code agreed in r²SCAN+rVV10 to about 0.01 eV (1 to 2%). So did a 2×2×2 mesh, but for In₂O₃ and silicon's Si–Si, where it was 0.05 to 0.08 eV higher (3 to 13%). The search can miss the molecule's lowest pose near a bond, which leaves a barrier too low. The rest is by the learned potential. In a cell twice as wide, tops moved by 0.05 eV on average (3%) and products by 0.08 eV (13%), mostly down. The choice of random bonds leaves a typical value unsure by about 0.2 eV (11% of a top, and 27% of an energy of reaction), and a lowest value depends on these cells' few most strained bonds. In eight cases of silicon's compounds with no metal, a search with twice the effort moved no lowest or median top or energy of reaction by over 0.07 eV (7% of their mean size).", "definitions": "The molecule H–Y splits across one of the film's bonds M–X, to give M–Y and X–H. Here M is Ge, X is S, and Y is the molecule's Br. Energies over the free gas include the strain of making room in a cell of fixed volume, which a surface would spare, and which can outweigh the bonds' own energies in a dense film or for a large molecule. The molecule reacts alone, inside the film. A second molecule, a surface, a charge or a radical can lower the barrier greatly. Other reactions, as where H goes to an atom that isn't bonded to M, weren't searched, and may be easier or end lower. These products too may lie lower once they have moved further apart. The top is the path's highest saddle, and the barrier counts from the lowest minimum found before it, which is usually the intact molecule near the bond or bound to M. Its way through the film to that minimum isn't included, and may be the slower step. The potential also proposed other forms of the molecule and of the products near the path's two ends, and the ways between those and the path weren't followed. The energy of reaction is that of the products' lowest form found. Where the film relaxed lower once the gas was taken away, energies count from that. Rates are for one bond, by harmonic transition-state theory, with no tunnelling or back reaction. Only the molecule, M, X and X's own H vibrate, none more softly than 60 cm⁻¹. A prefactor goes with the barrier as given, and so holds the zero-point term. The rate at 1 bar is the rate once there times the chance that a molecule is there, in equilibrium with an ideal gas, and free energies have each gas at 1 bar. The film needn't last at these temperatures.", "search": "The cells have 395 such bonds. The potential searched 24 at random, and 24 more whose tops or products were their cell's lowest in a quicker look at the rest. At the random ones it found a saddle at 23 and other bonds reacting too or instead at 1. Those counts aren't DFT's.", "summary_eV": {"the lowest top over the free gas": {"r²SCAN+rVV10": -0.17, "r²SCAN": 0.16, "rev-vdW-DF2": -0.16, "PBE0-D3(BJ)": -0.24, "note": "Of the 6 bonds studied, the molecule splits at another bond first at 1."}, "the barrier at the bond with the lowest top": {"r²SCAN+rVV10": 0.03, "r²SCAN": 0.03, "rev-vdW-DF2": 0.03, "PBE0-D3(BJ)": 0.01, "note": "Of the 6 bonds studied, the molecule splits at another bond first at 1."}, "the lowest energy of reaction": {"r²SCAN+rVV10": -1.09, "r²SCAN": -0.79, "rev-vdW-DF2": -1.02, "PBE0-D3(BJ)": -1.17, "note": "M and X stay bonded."}, "a typical top over the free gas": {"r²SCAN+rVV10": 0.83, "r²SCAN": 1.15, "rev-vdW-DF2": 0.69, "PBE0-D3(BJ)": 0.83, "note": "It's over 3 bonds."}, "a typical barrier": {"r²SCAN+rVV10": 0.92, "r²SCAN": 0.93, "rev-vdW-DF2": 0.8, "PBE0-D3(BJ)": 1.01, "note": "It's over 3 bonds."}, "a typical energy of reaction": {"r²SCAN+rVV10": -0.06, "r²SCAN": 0.26, "rev-vdW-DF2": -0.1, "PBE0-D3(BJ)": -0.11, "note": "It's over 3 bonds."}}, "methods_agree_on": {"the sign of the lowest energy of reaction": true, "the sign of a typical energy of reaction": false, "the order of the bonds' tops": true, "the order of their energies of reaction": true}, "bonds": [{"cell": 1, "atoms_M_and_X": [15, 35], "chosen_for": "a low top", "outcome": "The path has one saddle. With the final settings and zero-point energies next to no barrier is left, so it has no rate.", "over_the_free_gas_and_the_bare_film_eV": {"before the top": {"r²SCAN+rVV10": -0.19, "r²SCAN": 0.13, "rev-vdW-DF2": -0.19, "PBE0-D3(BJ)": -0.25}, "top": {"r²SCAN+rVV10": -0.17, "r²SCAN": 0.16, "rev-vdW-DF2": -0.16, "PBE0-D3(BJ)": -0.24}, "products": {"r²SCAN+rVV10": -0.89, "r²SCAN": -0.57, "rev-vdW-DF2": -0.84, "PBE0-D3(BJ)": -0.94}}, "barrier_eV": {"r²SCAN+rVV10": 0.03, "r²SCAN": 0.03, "rev-vdW-DF2": 0.03, "PBE0-D3(BJ)": 0.01}, "r²SCAN+rVV10": {"zero-point_energies_to_add_eV": {"before the top": 0.03, "top": 0.02, "products": 0.07}, "top's_imaginary_wavenumber_with_the_rest_of_the_film_held_per_cm": 86, "bare_film": {"M's_neighbours_Å": "S 2.34, S 2.35", "X's_neighbours_Å": "Ge 2.19, Ge 2.35", "angles_at_X_from_M_degrees": [83], "distances_Å": {"M–X": 2.35}, "Bader_charges": {"M": 0.88, "X": -0.76}, "gap_at_Γ_eV": {"r²SCAN+rVV10": 1.96, "PBE0-D3(BJ)": 3.29}}, "before the top": {"distances_Å": {"M–X": 2.36, "M–Y": 2.8, "Y–H": 1.49, "X–H": 3.06}, "Bader_charges": {"M": 0.88, "X": -0.78, "Y": -0.2, "H": 0.23}, "Y's_neighbours_Å": "H 1.49", "gap_at_Γ_eV": {"r²SCAN+rVV10": 1.91, "PBE0-D3(BJ)": 3.24}}, "top": {"distances_Å": {"M–X": 2.39, "M–Y": 2.88, "Y–H": 1.45, "X–H": 2.43}, "Bader_charges": {"M": 0.89, "X": -0.78, "Y": -0.16, "H": 0.2}, "gap_at_Γ_eV": {"r²SCAN+rVV10": 1.89, "PBE0-D3(BJ)": 3.21}}, "products": {"distances_Å": {"M–X": 2.86, "M–Y": 2.4, "Y–H": 2.86, "X–H": 1.35}, "Bader_charges": {"M": 0.9, "X": -0.34, "Y": -0.5, "H": 0.02}, "Y's_neighbours_Å": "Ge 2.40", "gap_at_Γ_eV": {"r²SCAN+rVV10": 2.0, "PBE0-D3(BJ)": 3.35}}, "atoms_about_M_at_the_top_Å": "Ge(M) 0.00 0.00 0.00; S -2.19 0.84 -0.22; S(X) -0.57 -1.21 1.97; H(H) 0.23 0.99 2.62; Br(Y) 0.78 2.08 1.83; Ge -2.58 -0.70 1.29; S -1.35 0.87 4.98", "rates": {"25 °C": {"free_energy_of_reaction_eV": -0.4}, "400 °C": {"free_energy_of_reaction_eV": 0.12}, "900 °C": {"free_energy_of_reaction_eV": 0.78}}}}, {"cell": 1, "atoms_M_and_X": [34, 43], "chosen_for": "a low top", "outcome": "The path has one saddle. The barrier counts from another minimum of the molecule's, which lies 0.03 eV under the path's start. M and X stay bonded in the products.", "over_the_free_gas_and_the_bare_film_eV": {"before the top": {"r²SCAN+rVV10": -0.46, "r²SCAN": -0.15, "rev-vdW-DF2": -0.47, "PBE0-D3(BJ)": -0.51}, "top": {"r²SCAN+rVV10": 0.01, "r²SCAN": 0.31, "rev-vdW-DF2": -0.09, "PBE0-D3(BJ)": 0.03}, "products": {"r²SCAN+rVV10": -0.21, "r²SCAN": 0.09, "rev-vdW-DF2": -0.26, "PBE0-D3(BJ)": -0.18}}, "barrier_eV": {"r²SCAN+rVV10": 0.46, "r²SCAN": 0.46, "rev-vdW-DF2": 0.38, "PBE0-D3(BJ)": 0.54}, "r²SCAN+rVV10": {"zero-point_energies_to_add_eV": {"before the top": 0.03, "top": 0.02, "products": 0.07}, "top's_imaginary_wavenumber_with_the_rest_of_the_film_held_per_cm": 127, "bare_film": {"M's_neighbours_Å": "S 2.21, S 2.23, S 2.24, S 2.26", "X's_neighbours_Å": "Ge 2.21, Ge 2.27", "angles_at_X_from_M_degrees": [99], "distances_Å": {"M–X": 2.21}, "Bader_charges": {"M": 1.4, "X": -0.69}, "gap_at_Γ_eV": {"r²SCAN+rVV10": 1.96, "PBE0-D3(BJ)": 3.29}}, "before the top": {"distances_Å": {"M–X": 2.21, "M–Y": 3.84, "Y–H": 1.47, "X–H": 4.99}, "Bader_charges": {"M": 1.39, "X": -0.69, "Y": -0.24, "H": 0.21}, "Y's_neighbours_Å": "H 1.47", "gap_at_Γ_eV": {"r²SCAN+rVV10": 2.0, "PBE0-D3(BJ)": 3.33}}, "top": {"distances_Å": {"M–X": 2.33, "M–Y": 3.05, "Y–H": 2.13, "X–H": 1.41}, "Bader_charges": {"M": 1.39, "X": -0.44, "Y": -0.59, "H": 0.2}, "gap_at_Γ_eV": {"r²SCAN+rVV10": 1.92, "PBE0-D3(BJ)": 3.26}}, "products": {"distances_Å": {"M–X": 2.44, "M–Y": 2.51, "Y–H": 2.81, "X–H": 1.35}, "Bader_charges": {"M": 1.41, "X": -0.3, "Y": -0.51, "H": 0.06}, "Y's_neighbours_Å": "Ge 2.51", "gap_at_Γ_eV": {"r²SCAN+rVV10": 1.74, "PBE0-D3(BJ)": 3.06}}, "atoms_about_M_at_the_top_Å": "Ge(M) 0.00 0.00 0.00; S 0.69 1.19 -1.74; S 1.25 -0.81 1.64; S -0.41 -1.92 -1.21; S(X) -2.08 0.46 0.94; H(H) -1.39 1.43 1.69; Br(Y) 0.16 2.80 1.19; Ge -2.58 -1.47 2.27", "rates": {"25 °C": {"log10_prefactor_per_s": 12.6, "log10_rate_once_there_per_s": 4.7, "log10_rate_at_1_bar_per_s": 4.5, "its_range_over_the_methods": [-0.3, 6.0], "free_energy_of_reaction_eV": 0.29}, "400 °C": {"log10_prefactor_per_s": 12.5, "log10_rate_once_there_per_s": 9.1, "log10_rate_at_1_bar_per_s": 5.2, "its_range_over_the_methods": [3.0, 6.0], "free_energy_of_reaction_eV": 0.82}, "900 °C": {"log10_prefactor_per_s": 12.5, "log10_rate_once_there_per_s": 10.5, "log10_rate_at_1_bar_per_s": 5.5, "its_range_over_the_methods": [4.2, 6.0], "free_energy_of_reaction_eV": 1.49}}}}, {"cell": 2, "atoms_M_and_X": [4, 55], "chosen_for": "being typical", "outcome": "The path has one saddle. The barrier counts from another minimum of the molecule's, which lies 0.03 eV under the path's start. The products' lowest form is 0.85 eV under the path's own end. M and X are still bonded at the path's end, so any barrier to their parting isn't included.", "over_the_free_gas_and_the_bare_film_eV": {"before the top": {"r²SCAN+rVV10": 0.4, "r²SCAN": 0.72, "rev-vdW-DF2": 0.35, "PBE0-D3(BJ)": 0.29}, "top": {"r²SCAN+rVV10": 1.1, "r²SCAN": 1.42, "rev-vdW-DF2": 0.95, "PBE0-D3(BJ)": 1.06}, "products": {"r²SCAN+rVV10": -0.06, "r²SCAN": 0.25, "rev-vdW-DF2": -0.09, "PBE0-D3(BJ)": -0.12}}, "barrier_eV": {"r²SCAN+rVV10": 0.7, "r²SCAN": 0.69, "rev-vdW-DF2": 0.6, "PBE0-D3(BJ)": 0.77}, "r²SCAN+rVV10": {"zero-point_energies_to_add_eV": {"before the top": 0.04, "top": 0.02, "products": 0.07}, "top's_imaginary_wavenumber_with_the_rest_of_the_film_held_per_cm": 175, "bare_film": {"M's_neighbours_Å": "S 2.21, S 2.25, S 2.25, S 2.27", "X's_neighbours_Å": "Ge 2.21, Ge 2.24", "angles_at_X_from_M_degrees": [98], "distances_Å": {"M–X": 2.21}, "Bader_charges": {"M": 1.34, "X": -0.7}, "gap_at_Γ_eV": {"r²SCAN+rVV10": 1.5, "PBE0-D3(BJ)": 2.79}}, "before the top": {"distances_Å": {"M–X": 2.19, "M–Y": 4.3, "Y–H": 1.47, "X–H": 3.05}, "Bader_charges": {"M": 1.34, "X": -0.69, "Y": -0.24, "H": 0.2}, "Y's_neighbours_Å": "H 1.47", "gap_at_Γ_eV": {"r²SCAN+rVV10": 1.43, "PBE0-D3(BJ)": 2.72}}, "top": {"distances_Å": {"M–X": 2.35, "M–Y": 2.9, "Y–H": 2.03, "X–H": 1.42}, "Bader_charges": {"M": 1.33, "X": -0.48, "Y": -0.54, "H": 0.22}, "gap_at_Γ_eV": {"r²SCAN+rVV10": 1.5, "PBE0-D3(BJ)": 2.79}}, "products": {"distances_Å": {"M–X": 3.89, "M–Y": 2.32, "Y–H": 3.69, "X–H": 1.35}, "Bader_charges": {"M": 1.36, "X": -0.39, "Y": -0.41, "H": 0.04}, "Y's_neighbours_Å": "Ge 2.32", "other_bonds_changed": {"made": {"Ge–S": 1}}, "gap_at_Γ_eV": {"r²SCAN+rVV10": 1.42, "PBE0-D3(BJ)": 2.69}}, "atoms_about_M_at_the_top_Å": "Ge(M) 0.00 0.00 0.00; S -2.25 0.07 -0.06; S 1.33 -1.45 1.10; S -0.22 -0.29 -2.30; S(X) 1.36 1.91 -0.17; H(H) 0.56 2.38 0.90; Br(Y) -0.27 1.44 2.50; Ge 0.74 2.74 -2.26; S -1.76 4.05 1.58", "rates": {"25 °C": {"log10_prefactor_per_s": 12.9, "log10_rate_once_there_per_s": 1.1, "log10_rate_at_1_bar_per_s": -13.7, "its_range_over_the_methods": [-19.1, -11.1], "free_energy_of_reaction_eV": 0.43}, "400 °C": {"log10_prefactor_per_s": 12.8, "log10_rate_once_there_per_s": 7.6, "log10_rate_at_1_bar_per_s": -3.1, "its_range_over_the_methods": [-5.5, -1.9], "free_energy_of_reaction_eV": 0.97}, "900 °C": {"log10_prefactor_per_s": 12.8, "log10_rate_once_there_per_s": 9.8, "log10_rate_at_1_bar_per_s": 0.7, "its_range_over_the_methods": [-0.7, 1.4], "free_energy_of_reaction_eV": 1.64}}}}, {"cell": 2, "atoms_M_and_X": [33, 47], "chosen_for": "low products", "outcome": "By the potential, the molecule splits at another bond first, so only these products are given, as DFT relaxed them from the potential's. M and X stay bonded in the products.", "over_the_free_gas_and_the_bare_film_eV": {"products": {"r²SCAN+rVV10": -1.09, "r²SCAN": -0.79, "rev-vdW-DF2": -1.02, "PBE0-D3(BJ)": -1.17}}, "r²SCAN+rVV10": {"zero-point_energies_to_add_eV": {"products": 0.08}, "bare_film": {"M's_neighbours_Å": "S 2.14, S 2.14, S 2.15", "X's_neighbours_Å": "Ge 2.14, Ge 2.34", "angles_at_X_from_M_degrees": [104], "distances_Å": {"M–X": 2.14}, "Bader_charges": {"M": 1.31, "X": -0.64}, "gap_at_Γ_eV": {"r²SCAN+rVV10": 1.5, "PBE0-D3(BJ)": 2.79}}, "products": {"distances_Å": {"M–X": 2.31, "M–Y": 2.3, "Y–H": 3.31, "X–H": 1.37}, "Bader_charges": {"M": 1.41, "X": -0.36, "Y": -0.38, "H": 0.1}, "Y's_neighbours_Å": "Ge 2.30", "gap_at_Γ_eV": {"r²SCAN+rVV10": 1.74, "PBE0-D3(BJ)": 3.04}}, "atoms_about_M_in_the_products_Å": "Ge(M) 0.00 0.00 0.00; S 0.05 -1.78 -1.28; S 1.94 1.05 0.05; Br(Y) -0.84 -0.32 2.11; S(X) -1.46 1.56 -0.89; H(H) -1.35 2.34 0.22; Ge -3.69 0.64 -0.29; S -0.69 3.69 2.03; S -3.67 4.02 0.55", "rates": {"25 °C": {"free_energy_of_reaction_eV": -0.56}, "400 °C": {"free_energy_of_reaction_eV": 0.02}, "900 °C": {"free_energy_of_reaction_eV": 0.75}}}}, {"cell": 3, "atoms_M_and_X": [10, 69], "chosen_for": "being typical", "outcome": "The path has one saddle. The barrier counts from another minimum of the molecule's, which lies 0.04 eV under the path's start. With the rest of the film held, the reacting atoms have no unstable vibration at the top, so their softest stands in for it, and any rate is rougher. The products' lowest form is 0.06 eV under the path's own end.", "over_the_free_gas_and_the_bare_film_eV": {"before the top": {"r²SCAN+rVV10": -0.34, "r²SCAN": -0.03, "rev-vdW-DF2": -0.34, "PBE0-D3(BJ)": -0.42}, "top": {"r²SCAN+rVV10": 0.74, "r²SCAN": 1.06, "rev-vdW-DF2": 0.59, "PBE0-D3(BJ)": 0.75}, "products": {"r²SCAN+rVV10": -0.19, "r²SCAN": 0.13, "rev-vdW-DF2": -0.25, "PBE0-D3(BJ)": -0.22}}, "barrier_eV": {"r²SCAN+rVV10": 1.08, "r²SCAN": 1.09, "rev-vdW-DF2": 0.93, "PBE0-D3(BJ)": 1.17}, "r²SCAN+rVV10": {"zero-point_energies_to_add_eV": {"before the top": 0.04, "top": 0.06, "products": 0.08}, "bare_film": {"M's_neighbours_Å": "S 2.17, S 2.27, S 2.27, S 2.29", "X's_neighbours_Å": "Ge 2.22, Ge 2.27", "angles_at_X_from_M_degrees": [82], "distances_Å": {"M–X": 2.27}, "Bader_charges": {"M": 1.38, "X": -0.74}, "gap_at_Γ_eV": {"r²SCAN+rVV10": 1.73, "PBE0-D3(BJ)": 3.0}}, "before the top": {"distances_Å": {"M–X": 2.26, "M–Y": 4.1, "Y–H": 1.49, "X–H": 3.48}, "Bader_charges": {"M": 1.38, "X": -0.72, "Y": -0.28, "H": 0.21}, "Y's_neighbours_Å": "H 1.49", "gap_at_Γ_eV": {"r²SCAN+rVV10": 1.76, "PBE0-D3(BJ)": 3.04}}, "top": {"distances_Å": {"M–X": 2.71, "M–Y": 2.52, "Y–H": 2.55, "X–H": 1.35}, "Bader_charges": {"M": 1.36, "X": -0.33, "Y": -0.51, "H": 0.06}, "gap_at_Γ_eV": {"r²SCAN+rVV10": 1.65, "PBE0-D3(BJ)": 2.97}}, "products": {"distances_Å": {"M–X": 4.05, "M–Y": 2.39, "Y–H": 4.48, "X–H": 1.35}, "Bader_charges": {"M": 1.39, "X": -0.31, "Y": -0.44, "H": -0.01}, "Y's_neighbours_Å": "Ge 2.39", "gap_at_Γ_eV": {"r²SCAN+rVV10": 1.68, "PBE0-D3(BJ)": 2.97}}, "atoms_about_M_at_the_top_Å": "Ge(M) 0.00 0.00 0.00; S -0.98 1.91 0.44; S 2.10 -0.39 -0.80; S -1.26 -0.64 -1.97; Br(Y) 0.74 -0.31 2.39; S(X) -0.41 -2.66 0.32; H(H) -0.08 -2.60 1.63; Ge 1.76 -2.54 -0.38", "rates": {"25 °C": {"log10_prefactor_per_s": 11.9, "log10_rate_once_there_per_s": -6.4, "log10_rate_at_1_bar_per_s": -8.4, "its_range_over_the_methods": [-13.8, -5.8], "free_energy_of_reaction_eV": 0.32}, "400 °C": {"log10_prefactor_per_s": 12.3, "log10_rate_once_there_per_s": 4.2, "log10_rate_at_1_bar_per_s": -0.8, "its_range_over_the_methods": [-3.2, 0.4], "free_energy_of_reaction_eV": 0.86}, "900 °C": {"log10_prefactor_per_s": 12.4, "log10_rate_once_there_per_s": 7.7, "log10_rate_at_1_bar_per_s": 1.9, "its_range_over_the_methods": [0.6, 2.6], "free_energy_of_reaction_eV": 1.56}}}}, {"cell": 3, "atoms_M_and_X": [24, 37], "chosen_for": "being typical", "outcome": "The path has 2 saddles.", "over_the_free_gas_and_the_bare_film_eV": {"before the top": {"r²SCAN+rVV10": -0.34, "r²SCAN": -0.03, "rev-vdW-DF2": -0.34, "PBE0-D3(BJ)": -0.42}, "top": {"r²SCAN+rVV10": 0.65, "r²SCAN": 0.98, "rev-vdW-DF2": 0.53, "PBE0-D3(BJ)": 0.69}, "products": {"r²SCAN+rVV10": 0.08, "r²SCAN": 0.39, "rev-vdW-DF2": 0.06, "PBE0-D3(BJ)": 0.02}}, "barrier_eV": {"r²SCAN+rVV10": 0.99, "r²SCAN": 1.01, "rev-vdW-DF2": 0.87, "PBE0-D3(BJ)": 1.11}, "r²SCAN+rVV10": {"zero-point_energies_to_add_eV": {"before the top": 0.04, "top": 0.03, "products": 0.07}, "top's_imaginary_wavenumber_with_the_rest_of_the_film_held_per_cm": 323, "each_step's_start,_saddle_and_end_over_the_path's_start,_at_the_search's_settings,_eV": [[0.0, 0.99, 0.95], [0.95, 0.96, 0.42]], "bare_film": {"M's_neighbours_Å": "S 2.22, S 2.22, S 2.23, S 2.24", "X's_neighbours_Å": "Ge 2.22, Ge 2.23", "angles_at_X_from_M_degrees": [106], "distances_Å": {"M–X": 2.22}, "Bader_charges": {"M": 1.41, "X": -0.7}, "gap_at_Γ_eV": {"r²SCAN+rVV10": 1.73, "PBE0-D3(BJ)": 3.0}}, "before the top": {"distances_Å": {"M–X": 2.21, "M–Y": 3.8, "Y–H": 1.49, "X–H": 3.3}, "Bader_charges": {"M": 1.4, "X": -0.68, "Y": -0.28, "H": 0.2}, "Y's_neighbours_Å": "H 1.49", "gap_at_Γ_eV": {"r²SCAN+rVV10": 1.75, "PBE0-D3(BJ)": 3.04}}, "top": {"distances_Å": {"M–X": 2.33, "M–Y": 3.52, "Y–H": 2.4, "X–H": 1.37}, "Bader_charges": {"M": 1.4, "X": -0.37, "Y": -0.63, "H": 0.17}, "gap_at_Γ_eV": {"r²SCAN+rVV10": 1.61, "PBE0-D3(BJ)": 3.01}}, "products": {"distances_Å": {"M–X": 3.44, "M–Y": 2.31, "Y–H": 2.8, "X–H": 1.35}, "Bader_charges": {"M": 1.41, "X": -0.32, "Y": -0.41, "H": 0.01}, "Y's_neighbours_Å": "Ge 2.31", "gap_at_Γ_eV": {"r²SCAN+rVV10": 1.78, "PBE0-D3(BJ)": 3.06}}, "atoms_about_M_at_the_top_Å": "Ge(M) 0.00 0.00 0.00; S -2.03 0.21 0.79; S 0.42 2.05 -0.65; S -0.26 -1.50 -1.63; S(X) 1.24 -1.19 1.58; H(H) 2.14 -0.21 1.91; Ge -1.83 2.22 -0.24; Br(Y) 0.96 1.57 3.00; Ge 2.47 -2.89 0.53; S 4.40 0.14 3.24", "rates": {"25 °C": {"log10_prefactor_per_s": 12.7, "log10_rate_once_there_per_s": -4.0, "log10_rate_at_1_bar_per_s": -6.1, "its_range_over_the_methods": [-11.6, -4.1], "free_energy_of_reaction_eV": 0.59}, "400 °C": {"log10_prefactor_per_s": 12.9, "log10_rate_once_there_per_s": 5.5, "log10_rate_at_1_bar_per_s": 0.5, "its_range_over_the_methods": [-1.9, 1.4], "free_energy_of_reaction_eV": 1.14}, "900 °C": {"log10_prefactor_per_s": 12.9, "log10_rate_once_there_per_s": 8.7, "log10_rate_at_1_bar_per_s": 2.9, "its_range_over_the_methods": [1.5, 3.4], "free_energy_of_reaction_eV": 1.84}}}}], "run_times": ["r²SCAN+rVV10 relaxation of the film alone, in VASP, 3 runs (102 atoms): 590 to 941 s each on 16 vCPUs (AMD EPYC).", "a search for the reaction's paths with the learned potential PET-MAD and D3(BJ), 3 runs (104 atoms): 2,376 to 2,771 s each on 8 vCPUs (AMD EPYC, Intel Xeon).", "r²SCAN+rVV10 search for the saddle and its two sides, in VASP, with the learned potential PET-MAD choosing the steps, 5 runs (104 atoms): 3,641 to 10,538 s each on 16 vCPUs (AMD EPYC, Intel Xeon).", "r²SCAN+rVV10 relaxation of the products, in VASP, with the learned potential PET-MAD choosing the steps, 6 runs (104 atoms): 503 to 1,179 s each on 16 vCPUs (AMD EPYC, Intel Xeon).", "single points in r²SCAN+rVV10, then rev-vdW-DF2, then r²SCAN, then PBE0-D3(BJ), in VASP, 20 runs (2 to 104 atoms): 338 to 7,559 s each on 16 vCPUs (AMD EPYC, Intel Xeon).", "r²SCAN+rVV10 vibrations of the reacting atoms, by finite differences, in VASP, 22 runs (102 to 104 atoms): 2,205 to 9,147 s each on 16 vCPUs (AMD EPYC, Intel Xeon).", "r²SCAN+rVV10 single points with no spin, opposed spins and as a triplet, in VASP, 11 runs (104 atoms): 1,674 to 2,534 s each on 16 vCPUs (AMD EPYC, Intel Xeon).", "r²SCAN+rVV10 relaxation of the film once the gas is taken out, in VASP, with the learned potential PET-MAD choosing the steps, 6 runs (102 atoms): 784 to 2,081 s each on 16 vCPUs (AMD EPYC, Intel Xeon).", "r²SCAN+rVV10 relaxation and vibrations of the free gas, in VASP (2 atoms): 370 s on 16 vCPUs (AMD EPYC)."]}